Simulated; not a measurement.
{"material": "Pm-3m ScPt₃(100) on Pnma Pt₃Ge₂(001)", "family": "joints between two conductors", "design": {"substrate": "Pt3Ge2", "film": "ScPt3", "fit": 1}, "method": "One abrupt interface between two stoichiometric slabs in vacuum, at 0 K, with the film strained to the substrate. Indices are on the axes of each space group's standard setting. Each crystal was relaxed beforehand in r²SCAN+rVV10 in VASP. The learned potential PET-MAD ranked its faces and endings, and with D3 chose the arrangement, and but for magnetic metals and some other magnets set the film's thinning and inner displacements and each slab's far face, which DFT holds as they are. r²SCAN+rVV10 in our DFT code (PAW, 480 eV, dipole correction) relaxed up to 6 Å on each side of the interface, and the same atoms of each slab alone, for up to three pairs of endings. The values are those of the pair with the highest work of separation less the cost of its two cuts, which is the potential's less what the bare slabs gain in DFT.", "check_against_measurements": {"summary": "The works were compared with published values for 30 pairs. The 6 pairs of solid elements, whose values rest on estimated surface energies, were 0.27 J/m² off (root mean square), but the 24 of a metal on a carbide, nitride or boride, mostly measured as liquid drops and then raised by 28% (the median by which the solid metals' calculated surface energies exceed their liquids' measured surface tensions), were 1.3 J/m² too high on average, and their differences hardly beat predicting none (1.15 against 1.26 J/m²). The work functions of 41 faces, nearly all of elements, were 0.31 eV off, and 0.11 eV too low on average. Works between other compounds, and the distance, are unchecked. About a fifth of the library was added after this comparison: most of its magnets, ordered alloys and semimetals, every crystal of over 24 atoms, and those with Pr, Nd or a noble gas.", "properties": {"work of separation": {"bar": "missed, with an error in a change of 1.18 J/m², against a bar of 0.45 and 1.44 for predicting no change", "least_change_taken_as_resolved": "1.45 J/m²"}, "contact potential": {"bar": "missed, with an error in a change of 0.41 eV, against a bar of 0.30 and 0.82 for predicting no change", "least_change_taken_as_resolved": "0.45 eV"}}}, "warnings": ["Only those faces of Pt₃Ge₂ that have small cells were tried, so it may have one of lower energy.", "Nothing tests how far the two crystals would react in time, or whether this interface could be grown. Other faces, endings or oxygen contents can give very different values."], "caution": "Some of these results are doubtful; see the notes after them.", "substrate": {"formula": "Pt3Ge2", "space_group": "Pnma", "lattice_lengths_A": [12.284, 7.568, 6.879], "face": "(001)", "cells_in_the_ending": 1, "outer_planes_before_relaxing": "Ge, Pt₅Ge₃ at 1.7 Å, Pt at 1.9 Å (the cut goes through a plane of Pt₆Ge₄, and leaves it partly filled, with Ge)", "on_the_relaxed_bare_face": "each element's outermost atom lies at a depth of 0.0 Å for Ge and 1.5 Å for Pt", "bare_work_function_eV": 4.91}, "film": {"formula": "ScPt3", "space_group": "Pm-3m", "lattice_lengths_A": [3.973, 3.973, 3.973], "face": "(100)", "cells_in_the_ending": 1, "outer_planes_before_relaxing": "ScPt, Pt₂ at 2.0 Å", "on_the_relaxed_bare_face": "each element's outermost atom lies at a depth of 0.0 Å for Sc and 0.1 Å for Pt", "note": "The lattice lengths are the unstrained crystal's, and the bare levels the strained film's.", "bare_work_function_eV": 4.61}, "fit": "6 cells of ScPt₃(100) on 1 of Pt₃Ge₂(001), with [010] along [010], in 93.0 Å² and 152 atoms; the film is strained by +3.0% and −4.8% in the plane and +1.6% along its normal", "values": {"work_of_separation_J_per_m2": 3.26, "shortest_distance_across_A": 2.35, "contact_potential_eV": -0.29}, "standard_errors": {}, "definitions": {"work_of_separation_J_per_m2": "The energy to part the interface into two relaxed slabs, with the film still strained.", "shortest_distance_across_A": "The shortest distance between an atom of the substrate and one of the film.", "contact_potential_eV": "The film's work function less the substrate's, on the bare faces that join."}, "search": ["the learned potential PET-MAD, with D3's dispersion, relaxed 48 placings of 6 pairs of endings, and has a work of separation of 3.29 J/m² for this one", "Pt₃Ge₂ ends, before relaxing and in one cell of its face, in Ge, Pt₅Ge₃ at 1.7 Å, Pt at 1.9 Å (the cut goes through a plane of Pt₆Ge₄, and leaves it partly filled, with Ge)", "ScPt₃ ends, before relaxing and in one cell of its face, in ScPt, Pt₂ at 2.0 Å"], "other_endings": ["in the same DFT with ScPt₃ ending in Pt₂, ScPt at 2.0 Å, which ranks 0.20 J/m² behind: contact potential +0.33 eV and work of separation 3.04 J/m², with a bare work function of 5.24 eV for ScPt₃ and Pt–Ge nearest across (its joined cell's furthest atom, of Ge, moved 2.17 Å; less sure, for a rearranged joined cell)", "in the same DFT with Pt₃Ge₂ ending in Ge₂, Pt₅Ge₂ at 1.7 Å, Pt at 1.9 Å (the cut goes through a plane of Pt₆Ge₄, and leaves it partly filled, with Ge₂), which ranks 0.63 J/m² behind: contact potential −0.25 eV and work of separation 2.61 J/m², with a bare work function of 4.86 eV for Pt₃Ge₂ and Pt–Ge nearest across (its joined cell's furthest atom, of Ge, moved 2.42 Å; less sure, for a rearranged joined cell)"], "bonding": "shortest distance across 2.35 Å (Pt–Ge, the film's atom first); contacts within 1.17 times their covalent radii and 0.7 Å of both atoms' shortest: Pt–Ge 4.3 per nm² at 2.35–2.53 Å, Pt–Pt 11.8 per nm² at 2.72–2.95 Å, Sc–Pt 15.1 per nm² at 2.73–3.39 Å, Sc–Ge 2.2 per nm² at 2.92–2.95 Å", "structure": {"cell_A": [[7.568, 0.0, 0.0], [0.0, 12.284, 0.0], [0.0, 0.0, 40.32]], "symbols": "Ge Pt Pt Pt Ge Ge Pt Pt Ge Pt Pt Ge Pt Pt Ge Ge Ge Pt Pt Pt Pt Pt Pt Ge Ge Ge Pt Pt Ge Pt Pt Ge Pt Pt Ge Ge Ge Pt Pt Pt Pt Pt Pt Ge Ge Ge Pt Pt Ge Pt Pt Ge Pt Pt Ge Ge Ge Pt Pt Pt Pt Pt Pt Ge Ge Ge Pt Pt Ge Pt Pt Ge Pt Pt Ge Ge Pt Pt Pt Ge Pt Pt Sc Pt Pt Pt Sc Pt Pt Pt Sc Pt Pt Pt Sc Pt Pt Pt Sc Pt Pt Pt Sc Pt Pt Pt Sc Pt Pt Pt Sc Pt Pt Pt Sc Pt Pt Pt Sc Pt Pt Pt Sc Pt Pt Pt Sc Pt Pt Pt Sc Pt Pt Pt Sc Pt Pt Pt Sc Pt Pt Pt Sc Pt Pt Pt Sc Pt Pt Pt Sc Pt", "substrate_atoms": 80, "positions_from_the_learned_potential_A": [[3.71, 9.26, 7.33], [5.72, 9.59, 8.75], [0.44, 11.12, 9.12], [3.4, 11.15, 9.02], [5.75, 12.05, 9.05], [3.65, 3.03, 8.96], [7.12, 7.31, 9.04], [4.18, 7.29, 8.95], [1.83, 6.39, 9.02], [1.86, 8.84, 8.91], [5.68, 3.5, 10.51], [5.69, 6.0, 10.52], [0.48, 4.99, 10.55], [3.33, 5.03, 10.45], [3.89, 9.21, 10.59], [7.46, 9.21, 10.62], [1.88, 0.15, 10.59], [7.09, 1.14, 10.61], [4.25, 1.11, 10.51], [1.89, 2.64, 10.74], [1.89, 8.75, 12.15], [7.11, 7.24, 12.34], [4.23, 7.23, 12.28], [1.89, 6.19, 12.3], [3.93, 3.11, 12.29], [7.44, 3.12, 12.28], [0.46, 11.16, 12.35], [3.35, 11.17, 12.3], [5.69, 12.18, 12.34], [5.67, 9.63, 12.43], [1.89, 2.67, 13.8], [1.89, 0.12, 14.0], [7.13, 1.12, 14.01], [4.22, 1.12, 14.01], [3.59, 9.16, 14.03], [0.2, 9.16, 14.03], [5.68, 6.06, 14.04], [0.45, 5.05, 14.04], [3.34, 5.05, 14.04], [5.68, 3.5, 14.22], [5.68, 9.64, 15.55], [0.45, 11.19, 15.72], [3.34, 11.19, 15.72], [5.68, 12.21, 15.73], [3.59, 3.02, 15.74], [0.2, 3.02, 15.74], [7.13, 7.26, 15.75], [4.22, 7.26, 15.75], [1.89, 6.26, 15.77], [1.89, 8.81, 15.97], [5.67, 3.58, 17.1], [5.7, 6.08, 17.48], [0.47, 5.12, 17.61], [3.31, 5.08, 17.48], [4.03, 9.1, 17.42], [7.4, 9.19, 17.44], [1.9, 0.11, 17.4], [7.07, 1.02, 17.61], [4.24, 1.17, 17.39], [1.84, 2.64, 17.68], [1.88, 8.88, 18.9], [7.14, 7.35, 19.37], [4.29, 7.31, 19.16], [1.94, 6.38, 19.27], [3.98, 3.23, 19.05], [7.15, 3.13, 19.02], [7.05, 10.84, 19.29], [3.67, 11.04, 18.8], [5.39, 0.32, 19.5], [3.57, 9.34, 21.08], [1.66, 0.25, 19.83], [1.35, 10.33, 20.82], [7.08, 1.23, 21.06], [3.76, 1.44, 21.03], [5.93, 9.15, 20.62], [5.7, 5.95, 20.79], [0.5, 4.79, 20.69], [3.3, 5.22, 21.01], [5.55, 3.5, 21.0], [1.63, 2.62, 20.93], [3.53, 5.4, 32.99], [5.42, 7.44, 32.98], [3.53, 7.44, 31.1], [5.42, 5.4, 31.03], [3.53, 5.4, 29.05], [5.42, 7.44, 29.05], [3.54, 7.47, 27.05], [5.43, 5.41, 27.06], [3.52, 5.42, 25.09], [5.44, 7.45, 25.0], [3.51, 7.38, 22.95], [5.43, 5.44, 23.13], [3.53, 1.3, 32.99], [5.42, 3.35, 32.98], [3.53, 3.35, 31.1], [5.42, 1.3, 31.03], [3.53, 1.3, 29.05], [5.42, 3.35, 29.05], [3.53, 3.35, 27.08], [5.42, 1.29, 27.06], [3.52, 1.3, 25.06], [5.43, 3.37, 25.1], [3.54, 3.37, 23.15], [5.42, 1.33, 23.14], [3.53, 9.49, 32.99], [5.42, 11.54, 32.98], [3.53, 11.54, 31.1], [5.42, 9.49, 31.03], [3.53, 9.49, 29.05], [5.42, 11.54, 29.05], [3.53, 11.52, 27.06], [5.43, 9.49, 27.04], [3.54, 9.49, 25.01], [5.4, 11.53, 25.0], [3.58, 11.54, 22.88], [5.48, 9.43, 23.02], [7.32, 5.4, 32.99], [1.64, 7.44, 32.98], [7.32, 7.44, 31.1], [1.64, 5.4, 31.03], [7.32, 5.4, 29.05], [1.64, 7.44, 29.05], [7.31, 7.46, 27.06], [1.63, 5.42, 27.07], [7.32, 5.43, 25.07], [1.64, 7.47, 25.0], [7.39, 7.44, 22.87], [1.62, 5.42, 23.11], [7.32, 1.3, 32.99], [1.64, 3.35, 32.98], [7.32, 3.35, 31.1], [1.64, 1.3, 31.03], [7.32, 1.3, 29.05], [1.64, 3.35, 29.05], [7.31, 3.35, 27.09], [1.64, 1.29, 27.06], [7.33, 1.29, 25.06], [1.64, 3.35, 25.11], [7.33, 3.36, 23.14], [1.64, 1.33, 23.06], [7.32, 9.49, 32.99], [1.64, 11.54, 32.98], [7.32, 11.54, 31.1], [1.64, 9.49, 31.03], [7.32, 9.49, 29.05], [1.64, 11.54, 29.05], [7.32, 11.53, 27.04], [1.64, 9.5, 27.04], [7.31, 9.5, 25.01], [1.66, 11.55, 24.98], [7.25, 11.53, 23.01], [1.62, 9.52, 23.07]], "relaxed_positions_A": [[3.71, 9.26, 7.33], [5.72, 9.59, 8.75], [0.44, 11.12, 9.12], [3.4, 11.15, 9.02], [5.75, 12.05, 9.05], [3.65, 3.03, 8.96], [7.12, 7.31, 9.04], [4.18, 7.29, 8.95], [1.83, 6.39, 9.02], [1.86, 8.84, 8.91], [5.68, 3.5, 10.51], [5.69, 6.0, 10.52], [0.48, 4.99, 10.55], [3.33, 5.03, 10.45], [3.89, 9.21, 10.59], [7.46, 9.21, 10.62], [1.88, 0.15, 10.59], [7.09, 1.14, 10.61], [4.25, 1.11, 10.51], [1.89, 2.64, 10.74], [1.89, 8.75, 12.15], [7.11, 7.24, 12.34], [4.23, 7.23, 12.28], [1.89, 6.19, 12.3], [3.93, 3.11, 12.29], [7.44, 3.12, 12.28], [0.46, 11.16, 12.35], [3.35, 11.17, 12.3], [5.69, 12.18, 12.34], [5.67, 9.63, 12.43], [1.89, 2.67, 13.8], [1.89, 0.12, 14.0], [7.13, 1.12, 14.01], [4.22, 1.12, 14.01], [3.59, 9.16, 14.03], [0.2, 9.16, 14.03], [5.68, 6.06, 14.04], [0.45, 5.05, 14.04], [3.34, 5.05, 14.04], [5.68, 3.5, 14.22], [5.68, 9.64, 15.55], [0.45, 11.19, 15.72], [3.34, 11.19, 15.72], [5.68, 12.21, 15.73], [3.59, 3.02, 15.74], [0.2, 3.02, 15.74], [7.13, 7.26, 15.75], [4.22, 7.26, 15.75], [1.89, 6.26, 15.77], [1.89, 8.81, 15.97], [5.68, 3.5, 17.15], [5.69, 6.08, 17.46], [0.43, 5.1, 17.58], [3.35, 5.08, 17.46], [4.04, 9.23, 17.44], [7.4, 9.27, 17.42], [1.82, 0.1, 17.49], [7.08, 1.0, 17.63], [4.23, 1.13, 17.45], [1.86, 2.64, 17.57], [1.93, 8.79, 18.78], [7.14, 7.38, 19.39], [4.35, 7.36, 19.19], [1.96, 6.32, 19.21], [3.98, 3.17, 19.05], [7.26, 3.11, 19.05], [7.35, 10.9, 19.3], [3.37, 11.14, 18.86], [5.46, 0.13, 19.48], [3.57, 9.53, 21.05], [1.83, -0.53, 21.03], [0.99, 9.37, 20.9], [7.32, 1.27, 20.86], [3.8, 1.35, 20.92], [5.87, 9.27, 20.47], [5.69, 5.94, 20.79], [0.45, 4.91, 20.72], [3.33, 5.06, 20.88], [5.61, 3.43, 21.03], [1.78, 2.79, 20.97], [3.64, 5.37, 32.97], [5.53, 7.42, 32.97], [3.64, 7.42, 31.09], [5.53, 5.37, 31.02], [3.64, 5.37, 29.04], [5.53, 7.42, 29.04], [3.64, 7.43, 27.05], [5.53, 5.38, 27.06], [3.63, 5.39, 25.08], [5.52, 7.43, 24.97], [3.59, 7.38, 22.92], [5.51, 5.39, 23.11], [3.64, 1.28, 32.97], [5.53, 3.32, 32.97], [3.64, 3.33, 31.09], [5.53, 1.28, 31.02], [3.64, 1.28, 29.04], [5.53, 3.33, 29.04], [3.64, 3.32, 27.06], [5.53, 1.27, 27.05], [3.65, 1.27, 25.04], [5.54, 3.33, 25.06], [3.66, 3.31, 23.14], [5.57, 1.31, 23.01], [3.64, 9.47, 32.97], [5.53, 11.51, 32.97], [3.64, 11.52, 31.09], [5.53, 9.47, 31.02], [3.64, 9.47, 29.04], [5.53, 11.52, 29.04], [3.63, 11.51, 27.03], [5.53, 9.47, 27.03], [3.66, 9.47, 25.02], [5.54, 11.51, 25.0], [3.7, 11.56, 23.0], [5.54, 9.43, 22.94], [7.42, 5.37, 32.97], [1.74, 7.42, 32.97], [7.42, 7.42, 31.09], [1.74, 5.37, 31.02], [7.42, 5.37, 29.04], [1.74, 7.42, 29.04], [7.41, 7.44, 27.04], [1.74, 5.38, 27.05], [7.43, 5.4, 25.05], [1.75, 7.42, 25.01], [7.45, 7.38, 22.96], [1.75, 5.39, 23.07], [7.42, 1.28, 32.97], [1.74, 3.32, 32.97], [7.42, 3.33, 31.09], [1.74, 1.28, 31.02], [7.42, 1.28, 29.04], [1.74, 3.33, 29.04], [7.42, 3.32, 27.06], [1.75, 1.27, 27.05], [7.42, 1.26, 25.03], [1.75, 3.32, 25.07], [7.44, 3.34, 23.13], [1.74, 1.34, 23.04], [7.42, 9.47, 32.97], [1.74, 11.51, 32.97], [7.42, 11.52, 31.09], [1.74, 9.47, 31.02], [7.42, 9.47, 29.04], [1.74, 11.52, 29.04], [7.43, 11.51, 27.04], [1.74, 9.47, 27.02], [7.39, 9.47, 24.99], [1.74, 11.53, 24.98], [7.37, 11.52, 22.97], [1.74, 9.44, 23.13]], "largest_force_eV_per_A": 0.044}, "notes_on_the_results": {"warnings": ["The joined cell has rearranged, moving an atom of Pt in Pt₃Ge₂ by 3.2 Å, and another search could end elsewhere."]}, "run_times": ["structure search with the learned potential PET-MAD and D3 (152 atoms): 398 s on 16 vCPUs (AMD EPYC).", "r²SCAN+rVV10 relaxation of a slab in our DFT code, 7 runs (72 to 152 atoms): 82 to 1,020 s each on 16 vCPUs (AMD EPYC, Intel Xeon).", "r²SCAN+rVV10 single point of a slab in our DFT code, 3 runs (152 atoms): 234 to 355 s each on 60 vCPUs (AMD EPYC, Intel Xeon).", "r²SCAN+rVV10 single point of a slab in our DFT code, 4 runs (72 to 80 atoms): 46 to 167 s each on 16 vCPUs (AMD EPYC, Intel Xeon)."]}